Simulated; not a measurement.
{"formula": "TlCrPa2O8", "space_group": "Cmmm", "property": "band gap", "method": {"name": "HSE06, without phonons or spin–orbit coupling, but for the values that name the coupling", "program": "dft", "known_error": "In our tests on 44 magnetic insulators of 3d metals, HSE06 missed the measured gap, mostly an edge of absorption, by 0.7 eV on average, and was usually too wide."}, "notes": ["Whether the gap is direct is judged in the zone of the magnetic cell, which is twice as large as the crystal's primitive cell and folds its bands.", "Excitations within a partly filled d shell can absorb light far below this gap.", "That is with the moments along c, and is only an estimate, since a magnet's band edges may be other states in the two methods.", "The remaining notes are on the crystal's structure and ground state.", "Few compounds of Pa have been made, so a missing competing phase is likelier than usual.", "r²SCAN can choose the wrong magnetic order, or give one to a crystal that really has none."], "values": {"band_gap_eV": 3.01, "gap_type": "indirect", "least_direct_gap_eV": 3.06, "band_gap_with_spin_orbit_eV": 3.03}, "structure": {"cell": {"a": 6.813, "b": 6.791, "c": 7.105}, "sites": [["Tl", "2a", 0, 0, 0], ["Cr", "2d", 0, 0, 0.5], ["Pa", "4l", 0, 0.5, 0.2589], ["O", "4i", 0, 0.3127, 0], ["O", "4j", 0, 0.2972, 0.5], ["O", "8o", 0.1911, 0, 0.2798]], "relaxed_in": "r²SCAN", "starting_structure": "a calculated one from the Alexandria database"}, "ground_state": {"method": "r²SCAN", "program": "dft", "energy_above_hull_meV_per_atom": 144, "band_gap_eV": 1.48, "band_gap_with_spin_orbit_eV": 1.5, "magnetic_order": "antiferromagnetic"}, "notes_on_the_results": {"notes": ["The gap with spin–orbit coupling is HSE06's, plus the 0.02 eV that the coupling adds to the gap in r²SCAN on this structure."]}, "run_times": {"this_property": ["HSE06 single point with band energies (24 atoms, 3×3×3 k-mesh, bands at 5 k-points, spin-polarised): 5.6 min on 16 vCPUs (Intel Xeon)."]}}